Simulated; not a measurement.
{"formula": "C14H14Br4O5", "space_group": "P-1", "property": "effective masses", "method": {"name": "r²SCAN+rVV10 without spin–orbit coupling or phonons, as the bare bands' conductivity masses, averaged over each edge's carriers at 300 K", "program": "The DFT code and BoltzTraP2 26.3.1"}, "notes": ["A carrier's mass is the harmonic mean over directions.", "The distance to the next band is the least at one k-point, among the states within 0.1 eV of the edge.", "A density-of-states mass gives the effective density of states at 300 K, and can lie under the conductivity mass where a band isn't parabolic.", "Coordinates of k are in the reciprocal axes of the conventional cell.", "The remaining notes are on the crystal's structure and ground state.", "In a crystal of molecules, the gap in r²SCAN+rVV10 was typically 35 to 45% narrower than by G₀W₀ in our tests."], "values": {"electron_mass_mₑ": 8.0, "electron_masses_by_direction_mₑ": {"at 17° from the normal to the ac plane": 6.3, "at 11° from [11−1]": 7.0, "at 21° from a": 13}, "electron_density_of_states_mass_mₑ": 9.9, "effective_density_of_conduction_states_at_300_K_per_cm3": 7.8e+20, "conduction_bottom_at": "zone-boundary point k = (0.5, −0.5, 0)", "distance_to_the_next_conduction_band_eV": 0.0, "hole_mass_mₑ": 10, "hole_masses_by_direction_mₑ": {"at 3° from the normal to the ab plane": 5.8, "at 3° from the normal to the bc plane": 11, "at 3° from b": 26}, "hole_density_of_states_mass_mₑ": 7.8, "effective_density_of_valence_states_at_300_K_per_cm3": 5.5e+20, "valence_top_at": "Γ", "distance_to_the_next_valence_band_eV": 0.01}, "structure": {"cell": {"a": 6.738, "b": 8.335, "c": 15.445, "alpha": 99.71, "beta": 92.9, "gamma": 100.96}, "sites": [["C", "2i", 0.0144, 0.4366, 0.1768], ["C", "2i", 0.0136, 0.348, 0.2451], ["C", "2i", 0.0441, 0.6479, 0.9174], ["C", "2i", 0.0634, 0.4321, 0.3312], ["C", "2i", 0.0666, 0.6111, 0.1951], ["C", "2i", 0.1113, 0.6911, 0.2827], ["C", "2i", 0.1121, 0.6036, 0.3517], ["C", "2i", 0.3759, 0.1926, 0.7538], ["C", "2i", 0.3755, 0.2561, 0.6763], ["C", "2i", 0.412, 0.4264, 0.676], ["C", "2i", 0.4162, 0.3052, 0.8324], ["C", "2i", 0.4499, 0.5371, 0.7568], ["C", "2i", 0.4538, 0.4755, 0.8348], ["C", "2i", 0.4845, 0.7207, 0.756], ["H", "2i", 0.0272, 0.7865, 0.7688], ["H", "2i", 0.1047, 0.8097, 0.1407], ["H", "2i", 0.0573, 0.0617, 0.0923], ["H", "2i", 0.0883, 0.3609, 0.0442], ["H", "2i", 0.1508, 0.586, 0.9481], ["H", "2i", 0.1505, 0.6684, 0.419], ["H", "2i", 0.1682, 0.9394, 0.0346], ["H", "2i", 0.2555, 0.83, 0.8942], ["H", "2i", 0.3483, 0.06, 0.7523], ["H", "2i", 0.3707, 0.405, 0.5507], ["H", "2i", 0.3649, 0.2379, 0.2657], ["H", "2i", 0.3747, 0.7432, 0.707], ["H", "2i", 0.4, 0.1157, 0.1362], ["H", "2i", 0.4837, 0.5614, 0.897], ["O", "2i", 0.067, 0.6879, 0.1256], ["O", "2i", 0.1297, 0.8207, 0.9251], ["O", "2i", 0.1683, 1.0011, 0.0947], ["O", "2i", 0.4149, 0.4925, 0.602], ["O", "2i", 0.4665, 0.816, 0.8395], ["Br", "2i", 0.0651, 0.3057, 0.4224], ["Br", "2i", 0.1661, 0.9262, 0.3101], ["Br", "2i", 0.3294, 0.1083, 0.5663], ["Br", "2i", 0.4166, 0.2236, 0.9405]], "relaxed_in": "r²SCAN+rVV10", "starting_structure": "a measured one from the Crystallography Open Database"}, "ground_state": {"method": "r²SCAN+rVV10", "program": "dft", "energy_above_hull_meV_per_atom": 236, "magnetic_order": "none"}, "notes_on_the_results": {"notes": ["The remaining notes are on the crystal's structure and ground state.", "Its volume ends 7% smaller than in the measured structure from which it began. The calculation leaves out thermal and zero-point expansion."], "on_the_method": {"known_error": "We have no test on crystals of molecules or on bands as narrow as its electrons' and holes', whose masses depend strongly on the functional, and whose real carriers often hop as small polarons."}}, "run_times": {"this_property": ["r²SCAN+rVV10 single point with band energies, 6 runs (74 atoms, 12 k-points): from 6 s (bands at 1 k-point) to 82 s (bands at 320 k-points) on 16 vCPUs (AMD EPYC), summing to 4.3 min.", "BoltzTraP2, band interpolation and Boltzmann transport (74 atoms, 12 bands, 370 irreducible k-points): 5 s on 4 vCPUs (AMD EPYC).", "Together these used 69 vCPU-minutes."]}}